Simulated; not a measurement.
{"fragment": "CH3N", "formula": "CH3N", "face": "Ni₂Al₃(10-11)", "about": "Part of a network of reactions for the thermal atomic layer deposition of Ni2Al3 on itself. The slab was cut from the crystal at rev-vdW-DF2's lattice (a = 4.023, c = 4.895 Å), and is 8.5 Å thick, with its lowest 56% of atoms held and Al outermost. In rev-vdW-DF2 it had the lowest surface energy of 27 endings of 9 low-index faces that aren't polar, each in its smallest cell, at chemical potentials midway between those of the film's equilibria with its two neighbouring solids. In rev-vdW-DF2's tests of this slab with Cl, CO and an adatom, a finer k-mesh than the energies' moved an energy of adsorption by up to 0.01 eV (0.9%), a wider cell (where the site was the same) by 0.01 eV (0.9%), and more held layers by 0.04 eV (2.9%), where the percentages are of those energies' mean size.", "method": "Plane-wave PAW DFT. rev-vdW-DF2 made the structures and vibrations, from starts that learned potentials proposed, and r²SCAN+rVV10, optB88-vdW and RPBE are single points on those structures. optB88-vdW is close kin to rev-vdW-DF2, so their agreement shows little, and RPBE has no dispersion, so it binds large fragments too weakly. A star marks what is adsorbed. Each fragment is alone in its cell on a clean face, where a film that grows is crowded and rough. Energies are electronic, with no zero-point energy unless they say so. The slab is Al60Ni30, with its lowest 50 atoms held, in a cell of 1.21 nm² by 25 Å, with a dipole correction. Its k-mesh is 2×2 shifted for structures and 3×3 for energies, which are extrapolated from a Gaussian smearing of 0.2 eV. Each energy had a search for lower electronic states. rev-vdW-DF2's also tested for a magnet, and the other methods have spin only where it found one. Free molecules and solids were relaxed in rev-vdW-DF2 too, in cells and meshes of their own, and each method has one cutoff for them and the slab. Atoms count as bonded within 1.22 times the sum of their covalent radii plus 0.1 Å, and hollows of different stacking aren't told apart. Wavenumbers are with the slab held still, so by the reduced mass the stretch of a bond to one of its atoms is too low, by up to about half where that atom is much the lighter.", "search": "The learned potential PET-MAD relaxed 40 starts, which were made by docking it at random sites. It then tried 16 changes to the lowest. Another learned potential relaxed 96 more starts. DFT relaxed 4 of the proposed structures.", "known_errors": ["Against 9 binding energies of H, O and small molecules on Ru, Rh and Ir, derived from measurements, the mean absolute error was 0.33 eV (29% of the mean size) in rev-vdW-DF2, 0.49 (43%) in r²SCAN+rVV10, 0.33 (29%) in optB88-vdW and 0.29 (25%) in RPBE. In rev-vdW-DF2, all of them were too strong. RPBE's error is mostly that of NH₃ and two alkanes, which it binds too weakly or not at all. In rev-vdW-DF2, 7 differences between them of over 0.2 eV (0.61 on average) were 25% off, and 100% had the right sign. So rev-vdW-DF2 missed our pass mark (0.2 eV and 25%, with differences under 50% off and 85% right in sign). Trends between faces are barely tested. No measured case had a halogen, a precursor or a large ligand, or was on Mo or a compound.", "A random 75 early fragments were searched again, about three times as hard and from another seed. In rev-vdW-DF2 that found a state over 0.1 eV lower (3% of a mean formation energy) in 6 of them, by at most 0.8 eV. The larger ones among them had had about 50 to 65 starts on PET-MAD, where later ones have 112."], "first_starts_that_became_something_else_on_PET-MAD": {"HCN* + 2 H*": 2}, "formation_energy_eV": {"reaction": "CH4(g) + NH3(g) → CH3N* + 2 H2(g)", "rev-vdW-DF2": -0.3, "r²SCAN+rVV10": -0.22, "optB88-vdW": -0.43, "RPBE": 0.41, "range": "0.84 eV, 247% of their mean size (0.21 eV without RPBE)", "signs": "differ, but only by RPBE's"}, "in_rev-vdW-DF2": {"bonded": "N to 3 Al", "bonds_to_the_slab_Å": {"N5–Al(s)": [1.95, 1.96, 1.98]}, "own_bonds_Å": {"C1–H2": 1.1, "C1–H3": 1.1, "C1–H4": 1.1, "C1–N5": 1.49}, "bader_charge_e": -1.68, "bader_charges_e": {"C1": 0.3, "H2": -0.0, "H3": -0.01, "H4": -0.0, "N5": -1.97}, "work_function_eV": {"clean": 3.87, "with_it": 3.69}, "largest_move_of_a_slab_atom_Å": 0.43, "wavenumbers_cm-1": "128 137 178 313 388 429 1002 1097 1105 1399 1440 1444 2891 2945 2956", "poses_and_their_eV_above_it_on_the_structures_mesh": [["N to 3 Al", 0.0], ["N to 4 Al", 0.07]], "structure_Å": "C1 0.00 0.00 2.38; H2 0.88 0.51 2.80; H3 -0.90 0.57 2.67; H4 -0.06 -0.99 2.85; N5 0.10 -0.12 0.90; Al(s) 1.60 -1.01 0.03; Al(s) 0.55 1.53 -0.10; Al(s) -1.13 -1.27 -0.09"}, "run_times": ["a search for a fragment's poses with the learned potential PET-MAD (95 atoms): 192 s on 16 vCPUs (AMD EPYC).", "relaxations with a learned potential, and not DFT (95 atoms): 9 s on one shared H100.", "rev-vdW-DF2 relaxation of a slab, 5 runs (90 to 95 atoms): 31 to 231 s each on 16 vCPUs (AMD EPYC, Intel Xeon).", "rev-vdW-DF2 single point on a slab, with a search for lower electronic states, 4 runs (90 to 95 atoms): 43 to 650 s each on 16 vCPUs (AMD EPYC, Intel Xeon).", "r²SCAN+rVV10 single point on a slab, with a search for lower electronic states, 2 runs (90 to 95 atoms): 135 to 150 s each on 16 vCPUs (AMD EPYC, Intel Xeon).", "optB88-vdW single point on a slab, with a search for lower electronic states, 2 runs (90 to 95 atoms): 32 to 90 s each on 16 vCPUs (AMD EPYC, Intel Xeon).", "RPBE single point on a slab, with a search for lower electronic states, 2 runs (90 to 95 atoms): 42 to 43 s each on 16 vCPUs (AMD EPYC, Intel Xeon).", "rev-vdW-DF2 force constants of an adsorbate by finite differences in the DFT code (95 atoms): 808 s on 16 vCPUs (Intel Xeon)."]}